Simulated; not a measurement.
{"formula": "Sc6PdPt5", "space_group": "Cmmm", "property": "Bader charges", "method": {"name": "r²SCAN, with Bader's analysis of the density", "program": "our DFT code", "known_error": "In our tests on over 100 crystals, our DFT code's and VASP's mean charges of an element differed by 0.01 e in the median, and by about 0.3 e at most, in perchlorates, where our DFT code's match a calculation with all the electrons."}, "notes": ["Sites are numbered by element in the order of the structure's list, and are given only where an element's atoms differ by 0.05 e or more.", "A Bader charge is not an oxidation state: in a salt it's usually smaller, and in an alloy it also counts how the atoms share the space.", "Our own script averages the atoms' charges, and gives any maximum of the density on a bond between two like atoms of a non-metal or metalloid to those atoms.", "Electrons between the atoms, as in an electride, count as an atom's unless the density has a maximum there.", "The values leave out spin–orbit coupling."], "structure": {"cell": {"a": 4.643, "b": 13.952, "c": 6.57}, "sites": [["Sc", "4k", 0, 0, 0.2522], ["Sc", "8n", 0, 0.3327, 0.2499], ["Pd", "2b", 0.5, 0, 0], ["Pt", "2c", 0.5, 0, 0.5], ["Pt", "4i", 0, 0.1621, 0], ["Pt", "4j", 0, 0.1696, 0.5]], "relaxed_in": "r²SCAN", "starting_structure": "a calculated one from the Alexandria database"}, "values": {"mean_charges_e": {"Sc": 1.67, "Pd": -1.25, "Pt": -1.76}, "charges_of_unlike_sites_e": {"Pt1": -1.81, "Pt2": -1.82, "Pt3": -1.67}, "mean_basin_volumes_Å3": {"Sc": 10.2, "Pd": 22.5, "Pt": 25.8}}, "ground_state": {"method": "r²SCAN", "program": "our DFT code", "energy_above_hull_meV_per_atom": 8, "magnetic_order": "none"}, "run_times": {"this_property": ["Our DFT code, r²SCAN single point with Bader charges (12 atoms, 432 k-points): 16 s on 16 vCPUs (AMD EPYC)."]}}